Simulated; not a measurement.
{"formula": "CsK2PdO2", "space_group": "Pnnm", "property": "relaxed structure and formation energy", "method": {"name": "r²SCAN+rVV10", "program": "dft"}, "notes": ["The hull is built from a list of measured and predicted phases of these elements, in the same method. Most of those were relaxed by a learned potential and then loosely by DFT, which in a few left the potential's cell as it was.", "In our tests the cohesive energies of 22 transition metals missed by 0.4 eV per atom on average, and a compound carries its elements' errors in proportion.", "The formation energy is relative to bcc Cs, bcc K, fcc Pd (ferromagnetic in r²SCAN+rVV10, unlike the real metal; the moments lower that metal by about 10 meV per Pd atom) and O₂ molecules.", "Our list of phases has no other structure of this formula, so none was compared.", "Its gap is called direct or indirect in the zone of the magnetic cell, which is twice as large as the crystal's primitive cell and folds its bands.", "Without a U, the gap in r²SCAN+rVV10 of a compound with moments on an open d shell can be several times too narrow.", "r²SCAN+rVV10 can choose the wrong magnetic order, or give one to a crystal that really has none."], "caution": "Some of these results are doubtful; see the notes after them.", "structure": {"cell": {"a": 6.012, "b": 10.282, "c": 4.599}, "sites": [["Cs", "2a", 0, 0, 0], ["K", "4g", 0.4197, 0.2279, 0], ["Pd", "2c", 0, 0.5, 0], ["O", "4g", 0.2267, 0.6343, 0]], "relaxed_in": "r²SCAN+rVV10", "before_relaxation": {"source": "a calculated one from the Alexandria database", "space_group": "Pnnm", "cell": {"a": 6.117, "b": 11.103, "c": 4.591}, "sites": [["Cs", "2a", 0, 0, 0], ["K", "4g", 0.4475, 0.2201, 0], ["Pd", "2c", 0, 0.5, 0], ["O", "4g", 0.2175, 0.6312, 0]]}}, "values": {"formation_energy_eV_per_atom": -1.055, "energy_above_hull_meV_per_atom": 60, "cohesive_energy_eV_per_atom": 3.18, "band_gap_eV": 0.31, "gap_is_direct": false, "least_direct_gap_eV": 0.38, "density_g_per_cm3": 4.08, "volume_Å3_per_atom": 23.69, "magnetic_order": "antiferromagnetic", "kind_of_order_is_decided_in_this_method": false, "net_moment_μB_per_formula_unit": 0.0, "dimensions_of_bonding": 3, "is_polar": false, "nearest_neighbours_Å": {"Pd–O": 1.94, "K–O": 2.56, "Cs–O": 3.15}, "neighbours": {"Cs": "4 O at 3.15 Å [CsO₄ square, angles 86 to 94°]", "K": "3 O (1 at 2.56 and 2 at 2.64 Å) [KO₃ trigonal plane]", "Pd": "2 O at 1.94 Å (180° apart)", "O": "1 Pd at 1.94 Å, 3 K (1 at 2.56 and 2 at 2.64 Å) and 2 Cs at 3.15 Å [OPdK₃Cs₂ octahedron, angles 72 to 121°]"}, "shortest_distances_of_other_pairs_Å": {"K–Pd": 3.32, "Cs–K": 3.44, "Cs–Pd": 3.78, "K–K": 3.81}, "lowest_mixture_of_other_formulas": [{"formula": "K2PdO2", "space_group": "Immm", "share_of_atoms": 0.417, "formation_energy_eV_per_atom": -1.23, "structure_is_from": "the Materials Project"}, {"formula": "Cs2O", "space_group": "R-3m", "share_of_atoms": 0.25, "formation_energy_eV_per_atom": -1.195, "structure_is_from": "the Materials Project"}, {"formula": "K2O", "space_group": "Fm-3m", "share_of_atoms": 0.25, "formation_energy_eV_per_atom": -1.214, "structure_is_from": "the Materials Project"}, {"formula": "Pd", "share_of_atoms": 0.083}], "energy_above_that_mixture_meV_per_atom": 60}, "notes_on_the_results": {"notes": ["DFT reaches this structure both by itself and after a learned potential has taken the relaxation's first steps. No distortion of lower symmetry was looked for, except any that an order of spins or orbitals brings, so the crystal may be unstable against one.", "The lowest orders that were compared lie within 1 meV per magnetic atom of each other, so in this method the crystal would order only below about 10 K, if at all, unless other pairs of spins couple more strongly.", "The magnetic order is undecided, since the lowest states are too close to rank with confidence.", "The gap depends on the order: in r²SCAN+rVV10 and on the same k-points, another state, with a net moment of 1.0 μB per formula unit, has a gap that is 0.07 eV narrower."], "on_the_method": {"known_error": "On compounds with a large volume per atom in our tests, it missed measured formation enthalpies by 0.06 eV per atom and volumes by 1.7% on average. Its competing phases and elements may have used any of our builds. Put on one zero, their energies agreed within 0.13 meV per atom in nine of ten, but about one magnetic run in fifty ended in another state."}}, "run_times": {"relaxation_and_ground_state": ["The learned potential PET-MAD, first guess at the structure, which DFT may not use (12 atoms): 7 s on 4 vCPUs (AMD EPYC).", "r²SCAN+rVV10 single point, 4 runs (12 atoms): from 18 s (36 k-points, spin-polarised) to 28 s (80 k-points, spin-polarised, light settings) on 4 vCPUs (Intel Xeon), summing to 86 s.", "r²SCAN+rVV10 single point, 21 runs (spin-polarised): from 8 s (12 atoms, 105 k-points, light settings) to 33 s (24 atoms, 84 k-points, light settings) on 16 vCPUs (Intel Xeon), summing to 5.8 min.", "r²SCAN+rVV10 relaxation, 3 runs (12 atoms, spin-polarised): from 10 s (36 k-points, 2 steps) to 30 s (64 k-points, 6 steps) on 16 vCPUs (Intel Xeon), summing to 52 s.", "r²SCAN+rVV10 single point with band energies, 2 runs (24 atoms, 72 k-points, spin-polarised): 55 s (bands at 58 k-points) and 1.7 min (bands at 112 k-points) on 16 vCPUs (Intel Xeon).", "Together these used 2.6 vCPU-hours."]}}